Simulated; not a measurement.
{"formula": "Zn2GeO4", "space_group": "R-3", "property": "lattice thermal conductivity", "of": {"temperature_K": 300}, "method": {"name": "the phonons' Boltzmann equation with three-phonon, four-phonon and isotope scattering, and wave-like tunnelling between branches, on forces from r²SCAN", "program": "The DFT code, phono3py 4.13 and FourPhonon 1.3, with our own scripts for the force constants", "known_error": "In our test of r²SCAN near 300 K on 44 crystals that are bonded in three dimensions, it lay typically 13% above single crystals' measured values and 50% above polycrystals', and one in ten was off by a factor of 2."}, "notes": ["The conductivity is a mean over directions, for the perfect lattice as it is at 0 K, whether or not that survives to this temperature.", "The force constants were fitted to the forces in 48 randomly displaced supercells, with Born charges found by perturbation theory with r²SCAN.", "The strongest bonds set the cubic forces' share, which says little of a loosely held atom.", "The carriers' medians are weighted by the heat that each mode carries, and that of the free path needn't be the product of the other two. These medians follow whichever modes still carry the heat, so more scattering can raise them.", "Branches are counted from the lowest at each wavevector.", "The phonons' mesh has 135 wavevectors, and a listed mode's share of the heat is that of all its equivalent wavevectors together. The modes nearest Γ also stand for the longer waves that the mesh misses, so their shares, and those of the lowest frequencies, depend on the mesh.", "Tunnelling between branches is in the conductivity, and is left out of the shares of the heat and of the medians.", "The grains' walls are taken to scatter every phonon. The values by axis within one grain have the bulk crystal's tunnelling.", "An element's sites are numbered in the order in which the structure lists them.", "Wavevectors q are in the reciprocal axes of the conventional cell. After ≡ comes the shortest equivalent one.", "The remaining notes are on the crystal's structure and ground state.", "A real form can lie above another if it is made at high pressure or temperature. DFT can also misrank two forms, as r²SCAN puts rutile above anatase, and hcp Co above bcc.", "The gap in r²SCAN is typically 20 to 30% too narrow, by our tests."], "caution": "The crystal's structure or ground state is in some doubt; see the notes after the results.", "structure": {"cell": {"a": 14.249, "c": 9.516}, "sites": [["Zn", "18f", 0.0215, 0.2117, 0.0843], ["Zn", "18f", 0.0243, 0.2152, 0.4172], ["Ge", "18f", 0.0196, 0.2143, 0.7498], ["O", "18f", 0.0027, 0.3279, 0.7485], ["O", "18f", 0.0842, 0.2088, 0.9037], ["O", "18f", 0.0877, 0.2106, 0.5976], ["O", "18f", 0.1015, 0.2142, 0.2501]], "relaxed_in": "r²SCAN", "starting_structure": "a measured one from the Crystallography Open Database"}, "values": {"conductivity_W_per_m_K": 4.8, "conductivity_by_axis_W_per_m_K": {"a": 3.7, "b": 3.7, "c": 7.0}, "isotopically_pure_conductivity_W_per_m_K": 4.8, "conductivity_in_100_nm_grains_W_per_m_K": 3.3, "conductivity_by_axis_within_one_100_nm_grain_W_per_m_K": {"a": 2.5, "b": 2.5, "c": 4.8}, "frequency_below_which_heat_is_carried_in_100_nm_grains_cm-1": {"50%": 59, "90%": 137}, "percent_of_heat_by_the_lowest_three_branches_in_100_nm_grains": 58, "lattice_thermal_diffusivity_mm2_per_s": 2.0, "isochoric_heat_capacity_MJ_per_m3_K": 2.35, "heat_carriers": {"median_free_path_nm": 49, "median_speed_km_per_s": 2.3, "median_lifetime_ps": 15, "percent_of_heat_capacity_that_carries_half_the_heat": 0.73}, "frequency_below_which_heat_is_carried_cm-1": {"50%": 49, "90%": 115}, "percent_of_heat_by_frequency_cm-1": {"0 to 20": 10, "20 to 40": 25, "40 to 60": 33, "60 to 80": 10, "80 to 100": 8, "100 to 120": 5, "120 to 140": 3, "140 to 160": 1, "over 160": 5}, "percent_of_heat_by_branch": {"1": 21, "2": 37, "3": 14, "4": 2, "5": 2, "6": 2, "7 to 126": 22}, "modes_that_carry_the_most_heat": [{"branch": 1, "at": "q = (1/3, 0, 0)", "equivalent_wavevectors": 6, "frequency_cm-1": 20, "speed_km_per_s": 2.1, "lifetime_ps": 74, "percent_of_heat": 5.2}, {"branch": 2, "at": "q = (0, 1/3, 1/5)", "equivalent_wavevectors": 6, "frequency_cm-1": 36, "speed_km_per_s": 3.0, "lifetime_ps": 46, "percent_of_heat": 5.0}, {"branch": 2, "at": "q = (1/3, 0, 1/5)", "equivalent_wavevectors": 6, "frequency_cm-1": 35, "speed_km_per_s": 2.9, "lifetime_ps": 46, "percent_of_heat": 4.8}, {"branch": 2, "at": "q = (1/3, 0, 0)", "equivalent_wavevectors": 6, "frequency_cm-1": 21, "speed_km_per_s": 2.4, "lifetime_ps": 54, "percent_of_heat": 4.7}, {"branch": 3, "at": "q = (1/3, 0, 0)", "equivalent_wavevectors": 6, "frequency_cm-1": 49, "speed_km_per_s": 4.8, "lifetime_ps": 12, "percent_of_heat": 4.3}, {"branch": 3, "at": "q = (0, 0, 1/5)", "equivalent_wavevectors": 2, "frequency_cm-1": 46, "speed_km_per_s": 5.9, "lifetime_ps": 22, "percent_of_heat": 3.0}, {"branch": 2, "at": "q = (1/3, 1/3, 1/5)", "equivalent_wavevectors": 6, "frequency_cm-1": 48, "speed_km_per_s": 3.4, "lifetime_ps": 22, "percent_of_heat": 2.6}, {"branch": 1, "at": "q = (0, 0, 1/5)", "equivalent_wavevectors": 2, "frequency_cm-1": 16, "speed_km_per_s": 2.4, "lifetime_ps": 110, "percent_of_heat": 2.5}], "heat_capacity_weighted_anharmonic_linewidth_percent_of_frequency": 1.8, "cubic_forces_at_classical_thermal_displacements_percent_of_harmonic": 17, "four_phonon_percent_of_heat_carrying_phonons_scattering": 12, "tunnelling_percent_of_conductivity": 12}, "ground_state": {"method": "r²SCAN", "program": "dft", "energy_above_hull_meV_per_atom": 8, "magnetic_order": "none"}, "notes_on_the_results": {"notes": ["The conductivity would be 13% higher without four-phonon scattering, and unchanged in the relaxation-time approximation.", "Our own correction for the longest sound waves, which phono3py's mesh samples poorly, gives 14% of the conductivity.", "Tunnelling isn't calculated again for the mean values without four-phonon scattering, with one isotope of each element and in grains, but is held at 0.56 W/(m K).", "By the fitted force constants, the lowest optical mode at Γ is 65 cm⁻¹, moving the atoms mostly perpendicular to c, with 55% of its kinetic energy on Zn (29% on Zn1 and 27% on Zn2), 27% on Ge and 18% on O; and the lowest mode of the waves that double the cell, at q = (0, 1/2, 1) ≡ (1/2, 1/2, 0), is 35 cm⁻¹, moving the atoms mostly perpendicular to c, with 49% of its kinetic energy on Zn (25% on Zn2 and 24% on Zn1), 26% on Ge and 25% on O. Under 40 cm⁻¹ the fit can be off by tens of cm⁻¹, and can hide a weak instability.", "A separate calculation of its harmonic spectrum, by frozen waves, found no imaginary mode at its own wavevectors.", "The remaining notes are on the crystal's structure and ground state.", "The crystal lies 8 meV per atom above another structure of this formula, one from Alexandria in space group P4_122."]}, "run_times": {"this_property": ["Drawing of randomly displaced supercells: 6 s on 4 vCPUs (AMD EPYC).", "r²SCAN single point, 52 runs: from 11 s (126 atoms, 2 k-points) to 68 s (210 atoms, 4 k-points) on 16 vCPUs (AMD EPYC), summing to 28 min.", "r²SCAN DFPT permittivity and Born charges with their ground state (42 atoms, 3×3×3 k-mesh, further k-points of its own for the field's response): 69 s on 16 vCPUs (AMD EPYC).", "phono3py and FourPhonon, phonon Boltzmann transport with three-phonon scattering and randomly sampled four-phonon processes, after a fit of force constants to given forces (42 atoms, 135 three-phonon q-points): 12 min on 16 vCPUs (AMD EPYC).", "Together these used 11 vCPU-hours."]}}